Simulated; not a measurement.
{"material": "amorphous Al₀.₇Y₀.₃O₁.₀₉N₀.₂₇ on GaN", "family": "amorphous insulators on GaN and silicon carbide", "design": {"channel": "GaN", "host": "Al", "guest": "Y", "share": 0.3, "nitrogen": 0.2}, "what": "one periodic stack of amorphous Al₀.₇Y₀.₃O₁.₀₉N₀.₂₇ and GaN(0001), with two interfaces", "formula": "Al37Ga120Y16H18N137O63", "method": "Quenched from the melt with the learned potential PET-MAD, and partly relaxed in r²SCAN with the channel's inner planes held. The barriers use this stack's line-up, HSE06 edges for the channel, and dielectric-dependent PBE0 edges for the vibrating glass. The channel is two mirrored halves, whose backs are capped with hydrogen and face each other across a gap.", "check_against_measurements": {"summary": "Barriers for holes were compared with 18 photoemission values from three groups, mostly of simple oxides on GaN. A change of insulator within one group's values was 0.63 eV off, against 1.03 eV for predicting no change, but among the metal oxides alone it was hardly better than predicting no change. Barriers for electrons failed the same check (1.6 eV off, no better than no change), and oxynitrides, the interface's own dipole and the other properties are unchecked.", "properties": {"barrier for holes": {"bar": "missed, with an error in a change of 0.63 eV, where 0.5 was allowed and predicting no change gives 1.03", "least_change_taken_as_resolved": "0.65 eV"}}, "failed": {"barrier for electrons": "an error in a change of 1.63 eV, against a bar of 0.50 and 1.60 for predicting no change"}}, "known_limit": "Against 12 measured cases on GaN and SiC, ten of this method's conduction edges were within about 0.8 eV, as often high as low. MgO's was about 3 eV too low, and that of an oxide of Al and Ti 1.5 eV too high. So a change in the barrier for electrons between insulators was no better than predicting none.", "caveats": ["By our own rule, a cell is partly crystallised if its cations' strongest Bragg peak is over half a perfect crystal's. Glassy ones have 0.15 to 0.4 of it, and some lie between.", "The hybrid's gaps of these glasses can miss those of real films by about 2 eV either way. Silica's is 9.9 eV against a measured 8.9 (Afanas'ev and Stesmans, 2000), and MgO's barriers on GaN are 2.3 eV for holes and 0.1 for electrons, against a measured 1.2 and 2.8 (Supardan and colleagues, 2019)."], "against_photoemission": "This very pair wasn't compared. In the check's Al₂O₃ on GaN, the insulator's conduction edge over the channel's valence edge is 0.13 eV above the median of 3 series of measurements (whose values span 0.8 eV), and the barrier for holes is within 0.1 eV of the median of 2 series of measurements (whose values span 0.8 eV). Nitrogen moves the valence edge, and this design may miss by another amount.", "quench_ps": 13.8, "partly_crystallised": false, "strongest_bragg_peak_of_the_cations": 0.227, "barriers_ev": {"electrons": 1.476, "holes": 0.634}, "r2scan_gap_at_one_k_point_ev": 1.464, "largest_force_left_ev_angstrom": 0.289, "structure_from_learned_potential": {"lattice_angstrom": [[9.567, 5.524, 0.0], [-9.567, 5.524, 0.0], [0.0, 0.0, 46.939]], "sites_fractional": [["Ga", 0.9991, 0.498, 0.592], ["Ga", 0.1619, 0.8293, 0.6027], ["Ga", 0.0169, 0.0079, 0.5991], ["Ga", 0.1721, 0.3334, 0.5934], ["Ga", 0.3399, 0.6676, 0.599], ["Ga", 0.3065, 0.1495, 0.6004], ["Ga", 0.5007, 0.4959, 0.5997], ["Ga", 0.6803, 0.837, 0.5973], ["Ga", 0.4955, 0.9941, 0.5959], ["Ga", 0.6577, 0.3218, 0.601], ["Ga", 0.8383, 0.663, 0.5982], ["Ga", 0.8334, 0.1634, 0.5967], ["N", 0.1684, 0.6661, 0.5852], ["N", 0.3263, 0.9943, 0.5852], ["N", 0.1663, 0.1697, 0.5801], ["N", 0.3416, 0.5046, 0.5839], ["N", 0.507, 0.8315, 0.584], ["N", 0.4876, 0.3231, 0.5871], ["N", 0.6678, 0.661, 0.5857], ["N", 0.8448, 0.0033, 0.584], ["N", 0.6652, 0.162, 0.5843], ["N", 0.8281, 0.4906, 0.5836], ["N", 0.0011, 0.8316, 0.5852], ["N", 0.0005, 0.3317, 0.5839], ["Ga", 0.1684, 0.669, 0.5427], ["Ga", 0.3314, 0.9996, 0.5432], ["Ga", 0.1669, 0.1659, 0.5405], ["Ga", 0.336, 0.5018, 0.5422], ["Ga", 0.5012, 0.8329, 0.5425], ["Ga", 0.4972, 0.3314, 0.5441], ["Ga", 0.6663, 0.6654, 0.543], ["Ga", 0.8359, 0.0006, 0.5425], ["Ga", 0.6663, 0.1668, 0.5426], ["Ga", 0.8309, 0.4986, 0.542], ["Ga", 0.0009, 0.8336, 0.5434], ["Ga", 0.9998, 0.332, 0.5414], ["N", 0.0, 0.5, 0.5288], ["N", 0.1667, 0.8333, 0.5288], ["N", 0.0, 0.0, 0.5288], ["N", 0.1667, 0.3333, 0.5288], ["N", 0.3333, 0.6667, 0.5288], ["N", 0.3333, 0.1667, 0.5288], ["N", 0.5, 0.5, 0.5288], ["N", 0.6667, 0.8333, 0.5288], ["N", 0.5, 0.0, 0.5288], ["N", 0.6667, 0.3333, 0.5288], ["N", 0.8333, 0.6667, 0.5288], ["N", 0.8333, 0.1667, 0.5288], ["Ga", 0.0, 0.5, 0.4871], ["Ga", 0.1667, 0.8333, 0.4871], ["Ga", 0.0, 0.0, 0.4871], ["Ga", 0.1667, 0.3333, 0.4871], ["Ga", 0.3333, 0.6667, 0.4871], ["Ga", 0.3333, 0.1667, 0.4871], ["Ga", 0.5, 0.5, 0.4871], ["Ga", 0.6667, 0.8333, 0.4871], ["Ga", 0.5, 0.0, 0.4871], ["Ga", 0.6667, 0.3333, 0.4871], ["Ga", 0.8333, 0.6667, 0.4871], ["Ga", 0.8333, 0.1667, 0.4871], ["N", 0.1667, 0.6667, 0.4735], ["N", 0.3333, 1.0, 0.4735], ["N", 0.1667, 0.1667, 0.4735], ["N", 0.3333, 0.5, 0.4735], ["N", 0.5, 0.8333, 0.4735], ["N", 0.5, 0.3333, 0.4735], ["N", 0.6667, 0.6667, 0.4735], ["N", 0.8333, 1.0, 0.4735], ["N", 0.6667, 0.1667, 0.4735], ["N", 0.8333, 0.5, 0.4735], ["N", 0.0, 0.8333, 0.4735], ["N", 1.0, 0.3333, 0.4735], ["Ga", 0.1667, 0.6667, 0.4318], ["Ga", 0.3333, 1.0, 0.4318], ["Ga", 0.1667, 0.1667, 0.4318], ["Ga", 0.3333, 0.5, 0.4318], ["Ga", 0.5, 0.8333, 0.4318], ["Ga", 0.5, 0.3333, 0.4318], ["Ga", 0.6667, 0.6667, 0.4318], ["Ga", 0.8333, 1.0, 0.4318], ["Ga", 0.6667, 0.1667, 0.4318], ["Ga", 0.8333, 0.5, 0.4318], ["Ga", 0.0, 0.8333, 0.4318], ["Ga", 1.0, 0.3333, 0.4318], ["N", 0.0, 0.5, 0.4181], ["N", 0.1667, 0.8333, 0.4181], ["N", 0.0, 0.0, 0.4181], ["N", 0.1667, 0.3333, 0.4181], ["N", 0.3333, 0.6667, 0.4181], ["N", 0.3333, 0.1667, 0.4181], ["N", 0.5, 0.5, 0.4181], ["N", 0.6667, 0.8333, 0.4181], ["N", 0.5, 0.0, 0.4181], ["N", 0.6667, 0.3333, 0.4181], ["N", 0.8333, 0.6667, 0.4181], ["N", 0.8333, 0.1667, 0.4181], ["Ga", 0.0, 0.5, 0.3764], ["Ga", 0.1667, 0.8333, 0.3764], ["Ga", 0.0, 0.0, 0.3764], ["Ga", 0.1667, 0.3333, 0.3764], ["Ga", 0.3333, 0.6667, 0.3764], ["Ga", 0.3333, 0.1667, 0.3764], ["Ga", 0.5, 0.5, 0.3764], ["Ga", 0.6667, 0.8333, 0.3764], ["Ga", 0.5, 0.0, 0.3764], ["Ga", 0.6667, 0.3333, 0.3764], ["Ga", 0.8333, 0.6667, 0.3764], ["Ga", 0.8333, 0.1667, 0.3764], ["N", 0.1667, 0.6667, 0.3628], ["N", 0.3333, 1.0, 0.3628], ["N", 0.1667, 0.1667, 0.3628], ["N", 0.3333, 0.5, 0.3628], ["N", 0.5, 0.8333, 0.3628], ["N", 0.5, 0.3333, 0.3628], ["N", 0.6667, 0.6667, 0.3628], ["N", 0.8333, 1.0, 0.3628], ["N", 0.6667, 0.1667, 0.3628], ["N", 0.8333, 0.5, 0.3628], ["N", 0.0, 0.8333, 0.3628], ["N", 1.0, 0.3333, 0.3628], ["H", 0.3333, 1.0, 0.3411], ["H", 0.1667, 0.1667, 0.3411], ["H", 0.3333, 0.5, 0.3411], ["H", 0.5, 0.8333, 0.3411], ["H", 0.6667, 0.6667, 0.3411], ["H", 0.6667, 0.1667, 0.3411], ["H", 0.8333, 0.5, 0.3411], ["H", 0.0, 0.8333, 0.3411], ["H", 1.0, 0.3333, 0.3411], ["Ga", 0.9995, 0.5045, 0.0018], ["Ga", 0.1654, 0.8371, 0.9984], ["Ga", 0.0055, 0.0052, 0.0002], ["Ga", 0.1687, 0.3318, 0.9973], ["Ga", 0.3284, 0.669, 0.0008], ["Ga", 0.3304, 0.1706, 0.9989], ["Ga", 0.4974, 0.5056, 0.0059], ["Ga", 0.6603, 0.8428, 0.9998], ["Ga", 0.4935, 0.0039, 0.0006], ["Ga", 0.6614, 0.3389, 0.9999], ["Ga", 0.8266, 0.6677, 0.0003], ["Ga", 0.8301, 0.1734, 0.0018], ["N", 0.1642, 0.6707, 0.014], ["N", 0.3291, 0.0026, 0.0141], ["N", 0.1669, 0.171, 0.0146], ["N", 0.3289, 0.5018, 0.0134], ["N", 0.4962, 0.8378, 0.0139], ["N", 0.4995, 0.3405, 0.0142], ["N", 0.6618, 0.6765, 0.0138], ["N", 0.8308, 0.0039, 0.0124], ["N", 0.6603, 0.1712, 0.0137], ["N", 0.8298, 0.5029, 0.0141], ["N", 0.9964, 0.8317, 0.0132], ["N", 0.0028, 0.3361, 0.013], ["Ga", 0.1663, 0.6681, 0.0554], ["Ga", 0.3324, 0.0001, 0.0552], ["Ga", 0.1672, 0.1675, 0.0553], ["Ga", 0.3309, 0.4994, 0.0558], ["Ga", 0.4997, 0.834, 0.0556], ["Ga", 0.4996, 0.3324, 0.056], ["Ga", 0.6675, 0.6691, 0.0561], ["Ga", 0.8336, 0.0004, 0.055], ["Ga", 0.6653, 0.167, 0.0555], ["Ga", 0.8328, 0.5004, 0.0555], ["Ga", 0.0007, 0.8333, 0.0549], ["Ga", 0.0016, 0.3338, 0.0551], ["N", 0.0, 0.5, 0.069], ["N", 0.1667, 0.8333, 0.069], ["N", 0.0, 0.0, 0.069], ["N", 0.1667, 0.3333, 0.069], ["N", 0.3333, 0.6667, 0.069], ["N", 0.3333, 0.1667, 0.069], ["N", 0.5, 0.5, 0.069], ["N", 0.6667, 0.8333, 0.069], ["N", 0.5, 0.0, 0.069], ["N", 0.6667, 0.3333, 0.069], ["N", 0.8333, 0.6667, 0.069], ["N", 0.8333, 0.1667, 0.069], ["Ga", 0.0, 0.5, 0.1107], ["Ga", 0.1667, 0.8333, 0.1107], ["Ga", 0.0, 0.0, 0.1107], ["Ga", 0.1667, 0.3333, 0.1107], ["Ga", 0.3333, 0.6667, 0.1107], ["Ga", 0.3333, 0.1667, 0.1107], ["Ga", 0.5, 0.5, 0.1107], ["Ga", 0.6667, 0.8333, 0.1107], ["Ga", 0.5, 0.0, 0.1107], ["Ga", 0.6667, 0.3333, 0.1107], ["Ga", 0.8333, 0.6667, 0.1107], ["Ga", 0.8333, 0.1667, 0.1107], ["N", 0.1667, 0.6667, 0.1243], ["N", 0.3333, 1.0, 0.1243], ["N", 0.1667, 0.1667, 0.1243], ["N", 0.3333, 0.5, 0.1243], ["N", 0.5, 0.8333, 0.1243], ["N", 0.5, 0.3333, 0.1243], ["N", 0.6667, 0.6667, 0.1243], ["N", 0.8333, 1.0, 0.1243], ["N", 0.6667, 0.1667, 0.1243], ["N", 0.8333, 0.5, 0.1243], ["N", 0.0, 0.8333, 0.1243], ["N", 1.0, 0.3333, 0.1243], ["Ga", 0.1667, 0.6667, 0.166], ["Ga", 0.3333, 1.0, 0.166], ["Ga", 0.1667, 0.1667, 0.166], ["Ga", 0.3333, 0.5, 0.166], ["Ga", 0.5, 0.8333, 0.166], ["Ga", 0.5, 0.3333, 0.166], ["Ga", 0.6667, 0.6667, 0.166], ["Ga", 0.8333, 1.0, 0.166], ["Ga", 0.6667, 0.1667, 0.166], ["Ga", 0.8333, 0.5, 0.166], ["Ga", 0.0, 0.8333, 0.166], ["Ga", 1.0, 0.3333, 0.166], ["N", 0.0, 0.5, 0.1796], ["N", 0.1667, 0.8333, 0.1796], ["N", 0.0, 0.0, 0.1796], ["N", 0.1667, 0.3333, 0.1796], ["N", 0.3333, 0.6667, 0.1796], ["N", 0.3333, 0.1667, 0.1796], ["N", 0.5, 0.5, 0.1796], ["N", 0.6667, 0.8333, 0.1796], ["N", 0.5, 0.0, 0.1796], ["N", 0.6667, 0.3333, 0.1796], ["N", 0.8333, 0.6667, 0.1796], ["N", 0.8333, 0.1667, 0.1796], ["Ga", 0.0, 0.5, 0.2213], ["Ga", 0.1667, 0.8333, 0.2213], ["Ga", 0.0, 0.0, 0.2213], ["Ga", 0.1667, 0.3333, 0.2213], ["Ga", 0.3333, 0.6667, 0.2213], ["Ga", 0.3333, 0.1667, 0.2213], ["Ga", 0.5, 0.5, 0.2213], ["Ga", 0.6667, 0.8333, 0.2213], ["Ga", 0.5, 0.0, 0.2213], ["Ga", 0.6667, 0.3333, 0.2213], ["Ga", 0.8333, 0.6667, 0.2213], ["Ga", 0.8333, 0.1667, 0.2213], ["N", 0.1667, 0.6667, 0.235], ["N", 0.3333, 1.0, 0.235], ["N", 0.1667, 0.1667, 0.235], ["N", 0.3333, 0.5, 0.235], ["N", 0.5, 0.8333, 0.235], ["N", 0.5, 0.3333, 0.235], ["N", 0.6667, 0.6667, 0.235], ["N", 0.8333, 1.0, 0.235], ["N", 0.6667, 0.1667, 0.235], ["N", 0.8333, 0.5, 0.235], ["N", 0.0, 0.8333, 0.235], ["N", 1.0, 0.3333, 0.235], ["H", 0.3333, 1.0, 0.2567], ["H", 0.1667, 0.1667, 0.2567], ["H", 0.3333, 0.5, 0.2567], ["H", 0.5, 0.8333, 0.2567], ["H", 0.6667, 0.6667, 0.2567], ["H", 0.6667, 0.1667, 0.2567], ["H", 0.8333, 0.5, 0.2567], ["H", 0.0, 0.8333, 0.2567], ["H", 1.0, 0.3333, 0.2567], ["N", 0.4964, 0.0704, 0.8007], ["O", 0.8942, 0.2193, 0.8147], ["Al", 0.3281, 0.8229, 0.6515], ["O", 0.1211, 0.9992, 0.8681], ["Al", 0.9224, 0.5408, 0.8345], ["Al", 0.6728, 0.507, 0.9398], ["Y", 0.8506, 0.8586, 0.9394], ["O", 0.8039, 0.1958, 0.9628], ["N", 0.5643, 0.4205, 0.7799], ["O", 0.477, 0.9647, 0.6349], ["Al", 0.9424, 0.2865, 0.6636], ["Al", 0.3351, 0.0159, 0.9476], ["N", 0.1626, 0.8138, 0.6438], ["Al", 0.4599, 0.8246, 0.9441], ["Al", 0.4426, 0.9457, 0.7176], ["O", 0.7651, 0.4383, 0.8152], ["Al", 0.0842, 0.118, 0.7613], ["Y", 0.1508, 0.6425, 0.9303], ["O", 0.3483, 0.179, 0.8415], ["Al", 0.8997, 0.6894, 0.8902], ["N", 0.9729, 0.0195, 0.7905], ["Y", 0.8119, 0.7408, 0.7086], ["Al", 0.236, 0.4898, 0.6528], ["N", 0.2547, 0.2705, 0.9023], ["Y", 0.5512, 0.3663, 0.8364], ["Y", 0.1985, 0.4057, 0.7292], ["O", 0.247, 0.2736, 0.7651], ["N", 0.0199, 0.9419, 0.738], ["O", 0.77, 0.6574, 0.9627], ["Al", 0.884, 0.8578, 0.7685], ["Al", 0.1878, 0.2206, 0.6598], ["O", 0.1994, 0.3251, 0.9588], ["Y", 0.7282, 0.371, 0.7157], ["O", 0.4372, 0.5463, 0.7516], ["O", 0.0433, 0.5169, 0.7128], ["Y", 0.0562, 0.2642, 0.921], ["O", 0.8665, 0.177, 0.8728], ["Y", 0.352, 0.4981, 0.8868], ["Al", 0.7158, 0.0559, 0.9383], ["O", 0.3342, 0.6777, 0.9621], ["Y", 0.5621, 0.6995, 0.8319], ["O", 0.9341, 0.9261, 0.6778], ["Al", 0.8435, 0.0059, 0.6587], ["N", 0.6496, 0.3169, 0.6404], ["Al", 0.3808, 0.1599, 0.7087], ["O", 0.0641, 0.614, 0.8109], ["O", 0.1464, 0.4971, 0.7654], ["O", 0.1685, 0.4797, 0.9091], ["O", 0.9049, 0.6673, 0.8533], ["O", 0.7337, 0.8599, 0.6354], ["N", 0.2169, 0.1067, 0.6878], ["O", 0.6412, 0.8756, 0.9558], ["O", 0.8498, 0.8184, 0.8943], ["O", 0.5464, 0.5193, 0.6489], ["O", 0.1048, 0.7289, 0.7548], ["Al", 0.6951, 0.4916, 0.6511], ["Al", 0.5212, 0.9319, 0.7837], ["Al", 0.4989, 0.0754, 0.8874], ["O", 0.1421, 0.2848, 0.8521], ["Y", 0.6307, 0.1288, 0.663], ["O", 0.3107, 0.986, 0.7287], ["Al", 0.9854, 0.2823, 0.8467], ["O", 0.0838, 0.7626, 0.8998], ["Al", 0.2135, 0.924, 0.8847], ["N", 0.1429, 0.0647, 0.6325], ["O", 0.8547, 0.0475, 0.9226], ["O", 0.9358, 0.4163, 0.856], ["O", 0.3681, 0.7749, 0.9113], ["O", 0.1777, 0.9053, 0.8108], ["O", 0.4493, 0.7701, 0.8011], ["Al", 0.8329, 0.0383, 0.8057], ["O", 0.7795, 0.5407, 0.6856], ["O", 0.6256, 0.2408, 0.8718], ["Al", 0.7636, 0.5322, 0.7792], ["O", 0.5481, 0.7911, 0.8722], ["O", 0.2106, 0.3441, 0.6316], ["N", 0.3643, 0.9375, 0.8617], ["O", 0.8512, 0.6281, 0.6359], ["O", 0.0581, 0.7944, 0.6959], ["Al", 0.1297, 0.8645, 0.7296], ["Y", 0.2494, 0.5834, 0.8077], ["Al", 0.8343, 0.3627, 0.9484], ["N", 0.3597, 0.1771, 0.9607], ["Al", 0.3868, 0.7871, 0.8726], ["O", 0.613, 0.0371, 0.9081], ["N", 0.3436, 0.6686, 0.6396], ["O", 0.5341, 0.52, 0.8591], ["Y", 0.7591, 0.9513, 0.8788], ["N", 0.4944, 0.3544, 0.7118], ["O", 0.1961, 0.8482, 0.9593], ["Al", 0.2198, 0.1868, 0.8663], ["O", 0.3483, 0.035, 0.91], ["O", 0.04, 0.1862, 0.7304], ["O", 0.7032, 0.9794, 0.6808], ["Y", 0.0012, 0.606, 0.6711], ["O", 0.3025, 0.6248, 0.8544], ["O", 0.745, 0.567, 0.74], ["Al", 0.3934, 0.4099, 0.782], ["N", 0.5739, 0.6573, 0.7032], ["Al", 0.3356, 0.3001, 0.9391], ["Al", 0.0421, 0.0651, 0.7053], ["Y", 0.5535, 0.7698, 0.6656], ["O", 0.5365, 0.1301, 0.7058], ["O", 0.3769, 0.4859, 0.812], ["O", 0.0576, 0.4544, 0.6509], ["Y", 0.9684, 0.8813, 0.8315], ["O", 0.8665, 0.331, 0.9148], ["O", 0.8366, 0.1551, 0.6371], ["O", 0.8467, 0.4269, 0.7608], ["O", 0.9907, 0.4976, 0.9624], ["Al", 0.4673, 0.4742, 0.6862], ["O", 0.4903, 0.8601, 0.7442], ["O", 0.4801, 0.9857, 0.9596], ["Y", 0.7222, 0.2355, 0.7926], ["O", 0.4027, 0.8487, 0.6862], ["N", 0.28, 0.4137, 0.6832], ["O", 0.8222, 0.2941, 0.6857], ["Al", 0.0714, 0.754, 0.791], ["O", 0.0091, 0.1737, 0.6735], ["O", 0.6897, 0.3744, 0.9601], ["N", 0.8894, 0.7194, 0.7904], ["O", 0.7236, 0.7992, 0.7503], ["O", 0.7922, 0.5486, 0.912], ["O", 0.7056, 0.031, 0.7817], ["Al", 0.1158, 0.9374, 0.6637], ["Al", 0.8023, 0.2935, 0.8807], ["Al", 0.5588, 0.4815, 0.7414], ["O", 0.0164, 0.0011, 0.9623], ["Al", 0.0306, 0.5401, 0.7491], ["O", 0.4978, 0.4652, 0.9362], ["Al", 0.5507, 0.7309, 0.7382], ["Al", 0.3493, 0.0195, 0.8257], ["N", 0.7754, 0.9022, 0.8335]]}, "structure_after_r2scan": {"lattice_angstrom": [[9.567, 5.524, 0.0], [-9.567, 5.524, 0.0], [0.0, 0.0, 46.939]], "sites_fractional": [["Ga", 0.9979, 0.4973, 0.5921], ["Ga", 0.1605, 0.8281, 0.6025], ["Ga", 0.0167, 0.0071, 0.5995], ["Ga", 0.1695, 0.3313, 0.5942], ["Ga", 0.3374, 0.6659, 0.5994], ["Ga", 0.3053, 0.1482, 0.6009], ["Ga", 0.4972, 0.4944, 0.5984], ["Ga", 0.6778, 0.8358, 0.5978], ["Ga", 0.4938, 0.9924, 0.5966], ["Ga", 0.6567, 0.3215, 0.6012], ["Ga", 0.8357, 0.6619, 0.5982], ["Ga", 0.8315, 0.1615, 0.5973], ["N", 0.1673, 0.6653, 0.585], ["N", 0.3257, 0.994, 0.5853], ["N", 0.1657, 0.1692, 0.5804], ["N", 0.3377, 0.5026, 0.5838], ["N", 0.5052, 0.8301, 0.5842], ["N", 0.4866, 0.3223, 0.5868], ["N", 0.6657, 0.6604, 0.5855], ["N", 0.8435, 0.0018, 0.5843], ["N", 0.6637, 0.1604, 0.5846], ["N", 0.8274, 0.4905, 0.5837], ["N", 0.9993, 0.8306, 0.5852], ["N", 0.9985, 0.3303, 0.5841], ["Ga", 0.1685, 0.669, 0.5427], ["Ga", 0.3315, 0.9997, 0.5434], ["Ga", 0.1669, 0.1661, 0.5408], ["Ga", 0.3352, 0.5015, 0.5423], ["Ga", 0.5011, 0.8329, 0.5428], ["Ga", 0.4969, 0.3308, 0.544], ["Ga", 0.6663, 0.6657, 0.543], ["Ga", 0.8359, 0.0004, 0.5428], ["Ga", 0.6661, 0.1664, 0.5429], ["Ga", 0.831, 0.4985, 0.5422], ["Ga", 0.0008, 0.8336, 0.5435], ["Ga", 0.9995, 0.3319, 0.5417], ["N", 0.0, 0.5, 0.5288], ["N", 0.1667, 0.8333, 0.5288], ["N", 0.0, 0.0, 0.5288], ["N", 0.1667, 0.3333, 0.5288], ["N", 0.3333, 0.6667, 0.5288], ["N", 0.3333, 0.1667, 0.5288], ["N", 0.5, 0.5, 0.5288], ["N", 0.6667, 0.8333, 0.5288], ["N", 0.5, 0.0, 0.5288], ["N", 0.6667, 0.3333, 0.5288], ["N", 0.8333, 0.6667, 0.5288], ["N", 0.8333, 0.1667, 0.5288], ["Ga", 0.0, 0.5, 0.4871], ["Ga", 0.1667, 0.8333, 0.4871], ["Ga", 0.0, 0.0, 0.4871], ["Ga", 0.1667, 0.3333, 0.4871], ["Ga", 0.3333, 0.6667, 0.4871], ["Ga", 0.3333, 0.1667, 0.4871], ["Ga", 0.5, 0.5, 0.4871], ["Ga", 0.6667, 0.8333, 0.4871], ["Ga", 0.5, 0.0, 0.4871], ["Ga", 0.6667, 0.3333, 0.4871], ["Ga", 0.8333, 0.6667, 0.4871], ["Ga", 0.8333, 0.1667, 0.4871], ["N", 0.1667, 0.6667, 0.4735], ["N", 0.3333, 1.0, 0.4735], ["N", 0.1667, 0.1667, 0.4735], ["N", 0.3333, 0.5, 0.4735], ["N", 0.5, 0.8333, 0.4735], ["N", 0.5, 0.3333, 0.4735], ["N", 0.6667, 0.6667, 0.4735], ["N", 0.8333, 1.0, 0.4735], ["N", 0.6667, 0.1667, 0.4735], ["N", 0.8333, 0.5, 0.4735], ["N", 0.0, 0.8333, 0.4735], ["N", 1.0, 0.3333, 0.4735], ["Ga", 0.1667, 0.6667, 0.4318], ["Ga", 0.3333, 1.0, 0.4318], ["Ga", 0.1667, 0.1667, 0.4318], ["Ga", 0.3333, 0.5, 0.4318], ["Ga", 0.5, 0.8333, 0.4318], ["Ga", 0.5, 0.3333, 0.4318], ["Ga", 0.6667, 0.6667, 0.4318], ["Ga", 0.8333, 1.0, 0.4318], ["Ga", 0.6667, 0.1667, 0.4318], ["Ga", 0.8333, 0.5, 0.4318], ["Ga", 0.0, 0.8333, 0.4318], ["Ga", 1.0, 0.3333, 0.4318], ["N", 0.0, 0.5, 0.4181], ["N", 0.1667, 0.8333, 0.4181], ["N", 0.0, 0.0, 0.4181], ["N", 0.1667, 0.3333, 0.4181], ["N", 0.3333, 0.6667, 0.4181], ["N", 0.3333, 0.1667, 0.4181], ["N", 0.5, 0.5, 0.4181], ["N", 0.6667, 0.8333, 0.4181], ["N", 0.5, 0.0, 0.4181], ["N", 0.6667, 0.3333, 0.4181], ["N", 0.8333, 0.6667, 0.4181], ["N", 0.8333, 0.1667, 0.4181], ["Ga", 0.0, 0.5, 0.3764], ["Ga", 0.1667, 0.8333, 0.3764], ["Ga", 0.0, 0.0, 0.3764], ["Ga", 0.1667, 0.3333, 0.3764], ["Ga", 0.3333, 0.6667, 0.3764], ["Ga", 0.3333, 0.1667, 0.3764], ["Ga", 0.5, 0.5, 0.3764], ["Ga", 0.6667, 0.8333, 0.3764], ["Ga", 0.5, 0.0, 0.3764], ["Ga", 0.6667, 0.3333, 0.3764], ["Ga", 0.8333, 0.6667, 0.3764], ["Ga", 0.8333, 0.1667, 0.3764], ["N", 0.1667, 0.6667, 0.3628], ["N", 0.3333, 1.0, 0.3628], ["N", 0.1667, 0.1667, 0.3628], ["N", 0.3333, 0.5, 0.3628], ["N", 0.5, 0.8333, 0.3628], ["N", 0.5, 0.3333, 0.3628], ["N", 0.6667, 0.6667, 0.3628], ["N", 0.8333, 1.0, 0.3628], ["N", 0.6667, 0.1667, 0.3628], ["N", 0.8333, 0.5, 0.3628], ["N", 0.0, 0.8333, 0.3628], ["N", 1.0, 0.3333, 0.3628], ["H", 0.3333, 1.0, 0.3411], ["H", 0.1667, 0.1667, 0.3411], ["H", 0.3333, 0.5, 0.3411], ["H", 0.5, 0.8333, 0.3411], ["H", 0.6667, 0.6667, 0.3411], ["H", 0.6667, 0.1667, 0.3411], ["H", 0.8333, 0.5, 0.3411], ["H", 0.0, 0.8333, 0.3411], ["H", 1.0, 0.3333, 0.3411], ["Ga", 0.0008, 0.5009, 0.0011], ["Ga", 0.1666, 0.8343, 0.9989], ["Ga", 0.0089, 0.0104, 0.9995], ["Ga", 0.1746, 0.3343, 0.9987], ["Ga", 0.3347, 0.6697, 0.9989], ["Ga", 0.3354, 0.1694, 0.9998], ["Ga", 0.5006, 0.4998, 0.9966], ["Ga", 0.6614, 0.8403, 0.9984], ["Ga", 0.4955, 0.0011, 0.9999], ["Ga", 0.6639, 0.3359, 0.0018], ["Ga", 0.832, 0.6696, 0.0008], ["Ga", 0.8328, 0.1679, 0.0023], ["N", 0.1669, 0.6673, 0.0132], ["N", 0.3315, 0.9996, 0.0143], ["N", 0.1705, 0.171, 0.0149], ["N", 0.3382, 0.5044, 0.0123], ["N", 0.4993, 0.8371, 0.0135], ["N", 0.5019, 0.3402, 0.0142], ["N", 0.6619, 0.6715, 0.0118], ["N", 0.8319, 0.9995, 0.0129], ["N", 0.6634, 0.1678, 0.0139], ["N", 0.8346, 0.5035, 0.0143], ["N", 0.0003, 0.8364, 0.0128], ["N", 0.0048, 0.3341, 0.0132], ["Ga", 0.1673, 0.6675, 0.0549], ["Ga", 0.3329, 0.0, 0.0552], ["Ga", 0.1674, 0.1674, 0.0555], ["Ga", 0.3346, 0.5005, 0.0543], ["Ga", 0.5, 0.8338, 0.0551], ["Ga", 0.4996, 0.3345, 0.0553], ["Ga", 0.6645, 0.6667, 0.0543], ["Ga", 0.8331, 0.9989, 0.055], ["Ga", 0.6652, 0.1663, 0.0555], ["Ga", 0.8338, 0.5008, 0.0556], ["Ga", 0.0008, 0.8342, 0.0547], ["Ga", 0.002, 0.3338, 0.0551], ["N", 0.0, 0.5, 0.069], ["N", 0.1667, 0.8333, 0.069], ["N", 0.0, 0.0, 0.069], ["N", 0.1667, 0.3333, 0.069], ["N", 0.3333, 0.6667, 0.069], ["N", 0.3333, 0.1667, 0.069], ["N", 0.5, 0.5, 0.069], ["N", 0.6667, 0.8333, 0.069], ["N", 0.5, 0.0, 0.069], ["N", 0.6667, 0.3333, 0.069], ["N", 0.8333, 0.6667, 0.069], ["N", 0.8333, 0.1667, 0.069], ["Ga", 0.0, 0.5, 0.1107], ["Ga", 0.1667, 0.8333, 0.1107], ["Ga", 0.0, 0.0, 0.1107], ["Ga", 0.1667, 0.3333, 0.1107], ["Ga", 0.3333, 0.6667, 0.1107], ["Ga", 0.3333, 0.1667, 0.1107], ["Ga", 0.5, 0.5, 0.1107], ["Ga", 0.6667, 0.8333, 0.1107], ["Ga", 0.5, 0.0, 0.1107], ["Ga", 0.6667, 0.3333, 0.1107], ["Ga", 0.8333, 0.6667, 0.1107], ["Ga", 0.8333, 0.1667, 0.1107], ["N", 0.1667, 0.6667, 0.1243], ["N", 0.3333, 1.0, 0.1243], ["N", 0.1667, 0.1667, 0.1243], ["N", 0.3333, 0.5, 0.1243], ["N", 0.5, 0.8333, 0.1243], ["N", 0.5, 0.3333, 0.1243], ["N", 0.6667, 0.6667, 0.1243], ["N", 0.8333, 1.0, 0.1243], ["N", 0.6667, 0.1667, 0.1243], ["N", 0.8333, 0.5, 0.1243], ["N", 0.0, 0.8333, 0.1243], ["N", 1.0, 0.3333, 0.1243], ["Ga", 0.1667, 0.6667, 0.166], ["Ga", 0.3333, 1.0, 0.166], ["Ga", 0.1667, 0.1667, 0.166], ["Ga", 0.3333, 0.5, 0.166], ["Ga", 0.5, 0.8333, 0.166], ["Ga", 0.5, 0.3333, 0.166], ["Ga", 0.6667, 0.6667, 0.166], ["Ga", 0.8333, 1.0, 0.166], ["Ga", 0.6667, 0.1667, 0.166], ["Ga", 0.8333, 0.5, 0.166], ["Ga", 0.0, 0.8333, 0.166], ["Ga", 1.0, 0.3333, 0.166], ["N", 0.0, 0.5, 0.1796], ["N", 0.1667, 0.8333, 0.1796], ["N", 0.0, 0.0, 0.1796], ["N", 0.1667, 0.3333, 0.1796], ["N", 0.3333, 0.6667, 0.1796], ["N", 0.3333, 0.1667, 0.1796], ["N", 0.5, 0.5, 0.1796], ["N", 0.6667, 0.8333, 0.1796], ["N", 0.5, 0.0, 0.1796], ["N", 0.6667, 0.3333, 0.1796], ["N", 0.8333, 0.6667, 0.1796], ["N", 0.8333, 0.1667, 0.1796], ["Ga", 0.0, 0.5, 0.2213], ["Ga", 0.1667, 0.8333, 0.2213], ["Ga", 0.0, 0.0, 0.2213], ["Ga", 0.1667, 0.3333, 0.2213], ["Ga", 0.3333, 0.6667, 0.2213], ["Ga", 0.3333, 0.1667, 0.2213], ["Ga", 0.5, 0.5, 0.2213], ["Ga", 0.6667, 0.8333, 0.2213], ["Ga", 0.5, 0.0, 0.2213], ["Ga", 0.6667, 0.3333, 0.2213], ["Ga", 0.8333, 0.6667, 0.2213], ["Ga", 0.8333, 0.1667, 0.2213], ["N", 0.1667, 0.6667, 0.235], ["N", 0.3333, 1.0, 0.235], ["N", 0.1667, 0.1667, 0.235], ["N", 0.3333, 0.5, 0.235], ["N", 0.5, 0.8333, 0.235], ["N", 0.5, 0.3333, 0.235], ["N", 0.6667, 0.6667, 0.235], ["N", 0.8333, 1.0, 0.235], ["N", 0.6667, 0.1667, 0.235], ["N", 0.8333, 0.5, 0.235], ["N", 0.0, 0.8333, 0.235], ["N", 1.0, 0.3333, 0.235], ["H", 0.3333, 1.0, 0.2567], ["H", 0.1667, 0.1667, 0.2567], ["H", 0.3333, 0.5, 0.2567], ["H", 0.5, 0.8333, 0.2567], ["H", 0.6667, 0.6667, 0.2567], ["H", 0.6667, 0.1667, 0.2567], ["H", 0.8333, 0.5, 0.2567], ["H", 0.0, 0.8333, 0.2567], ["H", 1.0, 0.3333, 0.2567], ["N", 0.4906, 0.063, 0.8025], ["O", 0.902, 0.2145, 0.8145], ["Al", 0.3222, 0.8189, 0.652], ["O", 0.1091, 0.9835, 0.8723], ["Al", 0.9145, 0.5248, 0.837], ["Al", 0.6872, 0.5058, 0.9445], ["Y", 0.8502, 0.8655, 0.9401], ["O", 0.816, 0.187, 0.9634], ["N", 0.552, 0.4223, 0.786], ["O", 0.4721, 0.9608, 0.6354], ["Al", 0.9372, 0.2813, 0.6644], ["Al", 0.326, 0.0064, 0.9489], ["N", 0.1578, 0.8115, 0.6434], ["Al", 0.472, 0.838, 0.9396], ["Al", 0.4343, 0.9415, 0.7185], ["O", 0.7547, 0.4223, 0.8182], ["Al", 0.0777, 0.1031, 0.7625], ["Y", 0.1563, 0.6317, 0.9309], ["O", 0.3308, 0.1638, 0.8427], ["Al", 0.8846, 0.6689, 0.8924], ["N", 0.9698, 0.0077, 0.7921], ["Y", 0.7983, 0.7307, 0.711], ["Al", 0.2301, 0.4871, 0.6539], ["N", 0.2764, 0.2758, 0.9046], ["Y", 0.5416, 0.3439, 0.8398], ["Y", 0.2129, 0.3889, 0.7319], ["O", 0.2422, 0.2582, 0.7677], ["N", 0.0077, 0.928, 0.739], ["O", 0.8016, 0.6661, 0.9617], ["Al", 0.8744, 0.8469, 0.7703], ["Al", 0.1835, 0.2195, 0.6611], ["O", 0.2165, 0.3373, 0.9604], ["Y", 0.7357, 0.3753, 0.7168], ["O", 0.4295, 0.5403, 0.7555], ["O", 0.9736, 0.518, 0.714], ["Y", 0.0706, 0.2431, 0.9251], ["O", 0.8099, 0.1393, 0.8678], ["Y", 0.3045, 0.471, 0.8766], ["Al", 0.735, 0.0784, 0.933], ["O", 0.3467, 0.6893, 0.9601], ["Y", 0.5658, 0.6808, 0.827], ["O", 0.9236, 0.9182, 0.679], ["Al", 0.8367, 0.0007, 0.6597], ["N", 0.6446, 0.3159, 0.6404], ["Al", 0.3716, 0.1539, 0.7105], ["O", 0.0417, 0.5927, 0.8099], ["O", 0.1381, 0.4919, 0.7607], ["O", 0.1409, 0.4501, 0.9088], ["O", 0.8989, 0.6533, 0.8553], ["O", 0.7269, 0.8562, 0.6359], ["N", 0.2103, 0.1022, 0.6886], ["O", 0.6501, 0.8778, 0.9547], ["O", 0.8257, 0.791, 0.8964], ["O", 0.5359, 0.5157, 0.6511], ["O", 0.0948, 0.7209, 0.7562], ["Al", 0.6828, 0.4887, 0.6516], ["Al", 0.5174, 0.9267, 0.7851], ["Al", 0.4787, 0.0478, 0.8887], ["O", 0.115, 0.255, 0.8595], ["Y", 0.6243, 0.127, 0.6639], ["O", 0.3014, 0.9794, 0.7301], ["Al", 0.9622, 0.2573, 0.8493], ["O", 0.0683, 0.7413, 0.902], ["Al", 0.1979, 0.9005, 0.8866], ["N", 0.1429, 0.0652, 0.633], ["O", 0.8579, 0.0447, 0.9169], ["O", 0.9172, 0.3952, 0.8592], ["O", 0.3577, 0.7565, 0.9083], ["O", 0.1677, 0.8894, 0.8119], ["O", 0.4484, 0.7599, 0.8003], ["Al", 0.8313, 0.0292, 0.8068], ["O", 0.7619, 0.5377, 0.686], ["O", 0.5972, 0.2159, 0.8739], ["Al", 0.7511, 0.5196, 0.7827], ["O", 0.5158, 0.7567, 0.8655], ["O", 0.2032, 0.3417, 0.6324], ["N", 0.3475, 0.922, 0.8619], ["O", 0.8396, 0.6245, 0.636], ["O", 0.06, 0.7961, 0.6954], ["Al", 0.1208, 0.8545, 0.7304], ["Y", 0.2374, 0.5853, 0.8047], ["Al", 0.8317, 0.3465, 0.9491], ["N", 0.3531, 0.169, 0.9612], ["Al", 0.3621, 0.7657, 0.8696], ["O", 0.5851, 0.9926, 0.9099], ["N", 0.3386, 0.665, 0.6399], ["O", 0.5149, 0.5024, 0.8566], ["Y", 0.7276, 0.9159, 0.8782], ["N", 0.474, 0.3473, 0.7155], ["O", 0.184, 0.8411, 0.9597], ["Al", 0.2152, 0.1683, 0.8707], ["O", 0.3335, 0.0129, 0.9112], ["O", 0.0394, 0.1762, 0.7317], ["O", 0.6949, 0.9758, 0.6812], ["Y", 0.9852, 0.605, 0.6703], ["O", 0.2449, 0.6087, 0.8524], ["O", 0.7286, 0.554, 0.743], ["Al", 0.3754, 0.3945, 0.7873], ["N", 0.5621, 0.6543, 0.7052], ["Al", 0.3488, 0.3083, 0.9424], ["Al", 0.0336, 0.0538, 0.7062], ["Y", 0.5464, 0.7655, 0.6669], ["O", 0.526, 0.1251, 0.7063], ["O", 0.3324, 0.4652, 0.8151], ["O", 0.0518, 0.4532, 0.653], ["Y", 0.9619, 0.8701, 0.8335], ["O", 0.801, 0.2621, 0.9167], ["O", 0.8326, 0.1519, 0.6373], ["O", 0.8324, 0.4153, 0.764], ["O", 0.9892, 0.4844, 0.9612], ["Al", 0.4607, 0.4715, 0.6885], ["O", 0.4849, 0.858, 0.7452], ["O", 0.4721, 0.9815, 0.9598], ["Y", 0.7217, 0.2256, 0.7949], ["O", 0.3914, 0.8418, 0.6872], ["N", 0.2717, 0.4088, 0.6842], ["O", 0.8137, 0.2822, 0.6863], ["Al", 0.0552, 0.7409, 0.7923], ["O", 0.0023, 0.167, 0.6739], ["O", 0.6951, 0.3664, 0.9622], ["N", 0.8749, 0.7077, 0.7926], ["O", 0.7135, 0.7914, 0.7527], ["O", 0.7725, 0.5188, 0.9123], ["O", 0.7019, 0.0222, 0.7836], ["Al", 0.115, 0.9354, 0.6643], ["Al", 0.7731, 0.2673, 0.8805], ["Al", 0.5446, 0.467, 0.7462], ["O", 0.0101, 0.0353, 0.9613], ["Al", 0.0116, 0.5318, 0.7498], ["O", 0.5138, 0.4706, 0.9554], ["Al", 0.5413, 0.7244, 0.7405], ["Al", 0.3383, 0.0072, 0.8266], ["N", 0.7689, 0.8867, 0.8338]]}, "definitions": "The barrier for holes is the channel's valence edge less the insulator's, and that for electrons is the insulator's conduction edge less the channel's. By our own rule, the glass's valence edge passes over one filled level for every 20 anions, which in oxides usually puts it 0.2 to 0.7 eV under the highest, and with nitrogen can put it further. Its conduction edge passes over up to as many empty levels that are spread over fewer than ten atoms.", "run_times": ["r²SCAN and HSE06 on the channel's crystal (4 atoms): 11 s on 16 vCPUs (Intel Xeon).", "melt, quench and vibrations of the glass with PET-MAD, 6 runs (118 atoms): 1,115 to 1,264 s each on 4 vCPUs (Intel Xeon).", "r²SCAN relaxation of the glass in the DFT code, 6 runs (118 atoms): 129 to 328 s each on 16 vCPUs (AMD EPYC, Intel Xeon).", "levels of the glass in the DFT code, once with HSE06 and twice with dielectric-dependent PBE0, 6 runs (118 atoms): 166 to 237 s each on 16 vCPUs (AMD EPYC).", "melt and quench of the insulator on the channel with PET-MAD, 10 runs (301 atoms): 1,020 to 1,540 s each on 16 vCPUs (AMD EPYC, Intel Xeon).", "r²SCAN relaxation of the stack in the DFT code, 10 runs (391 atoms): 407 to 665 s each on 16 vCPUs (AMD EPYC)."]}